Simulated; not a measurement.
{"film": "amorphous TeO₂", "guest": "Ba", "method": "Plane-wave PAW DFT in our DFT code, at Γ, in fixed periodic cells with one added atom of the guest. Many starts were proposed by a learned potential, and r²SCAN found every structure here, with a cutoff of 330 eV, coarse grids and a held total spin. Energies are single points at those structures, with a free spin and the program's search for lower electronic states, in r²SCAN, r²SCAN+rVV10 and PBEsol at 570 eV, and in HSE06 and DD-PBE0 at 510 eV. (The cutoffs are smooth, and the program's warnings quote their upper ends, 10% higher.) Another method may prefer another site, spin or path than r²SCAN's. DD-PBE0 is PBE0 with 1/ε∞ of exact exchange, here 0.22. A full shell with a wide gap was tested for a magnetic state only in r²SCAN. There is no spin–orbit coupling, and no thermal or zero-point term. A cell's highest filled and lowest empty Kohn–Sham levels are given where they lie at the guest, shifted for its images, which can put them outside the gap.", "cells": "The film is modelled by 6 periodic cells, with no surface, which were chosen from 8 for a low energy and a wide gap. First the learned potential PET-MAD-S 1.6 quenched them from the melt at a median rate of about 50 K/ps, with springs to keep hot anions from pairing. r²SCAN, in an earlier build of our DFT code, then aged each by keeping whichever of over 100 local disturbances lowered it, and r²SCAN+rVV10 relaxed it to zero stress. This record uses 2 of them.", "check_against_measurements": "We found no measured energy of solution or charge level to check these against. Ten ions' bonds in silica, two silicate glasses and As₂Se₃ were a mean of 3.7% from those in X-ray absorption, and mostly too long, which missed our mark of 3%. The measured ions have compensating charges nearby, which these lack, and six are in a glass of another composition.", "known_errors": "Cells scatter by a median 0.14 eV, and in 10 trials another seed's first search moved the stablest energy by a mean of 0.15 eV (each about 6% of a typical one), and at worst by 0.65 eV. In cells four times as large, 9 energies at charge +1 moved by a mean of 0.02 eV (about 1%), 16 at +2 by 0.10 eV (2%), and 10 at higher charges by 0.25 eV (5%), and at worst by 0.53 eV. About a tenth of charged sites have a potential that is centred away from the guest, and can be further off. VASP's r²SCAN, at the same structures, differed from 21 energies of solution by a mean of 0.04 eV (1.5%). A search twice as hard found a site over 0.1 eV lower for 16 of 81 charges, and ended that much higher for 3. Real films have rarer and deeper sites, and other defects, than a few small cells do, and their density may differ.", "film_alone": {"atoms_in_a_cell": {"O": 68, "Te": 34}, "density_g_per_cm3": 5.61, "r²SCAN_permittivity_at_Γ_as_a_median_of_three_cells": {"static": 24.56, "optical": 4.49}, "gap_at_Γ_eV": {"r²SCAN": 3.12, "r²SCAN+rVV10": 3.09, "PBEsol": 2.74, "HSE06": 3.91, "DD-PBE0": 4.42}}, "definitions": "An energy of solution is that of moving one atom from its own crystal (bcc Ba, relaxed in each semilocal method on a dense mesh), or from the vacuum, to the lowest site found in a cell. Any electrons go to or from the middle of that method's gap. A real contact sets another Fermi level, and each eV higher adds the charge × 1 eV, so a negative energy needn't mean that the metal dissolves. A charge is the whole cell's, and needn't be the guest's oxidation state. Its images are corrected by Kumagai and Oba's scheme. Charges from 0 to +2 were tried. A learned potential relaxed over 100 starts in a cell, in its voids and its bonds, and at each charge r²SCAN relaxed the lowest few and some others. In cell 1 r²SCAN also started from low sites found there for Sr. In cell 2 r²SCAN also started from low sites found there for Sr and Ca. The guest replaces no atom, so a slow reaction with the film could end lower. A charge has values only if r²SCAN leaves no loose electron, hole or spin in the film in at least half of the cells, though the film's own bonds may take up or give a pair of electrons. A level under 0 or over the gap lies in a band. Two of the film's atoms count as bonded up to 0.33 Å over their covalent radii's sum, unless both are Si, Ge, B or P and they share two or more N, O or C neighbours. A bond is listed as broken or made only if their distance also changes by over 0.5 Å, and a metal's contacts with metals, Si or Ge aren't listed.", "stablest_charge_at_mid-gap": {"r²SCAN": "+2", "r²SCAN+rVV10": "+2", "PBEsol": "+2", "HSE06": "+2", "DD-PBE0": "+2"}, "its_mean_energy_of_solution_eV": {"from_its_crystal": {"r²SCAN": -4.73, "r²SCAN+rVV10": -5.1, "PBEsol": -4.83}, "from_the_free_atom": {"r²SCAN": -6.75, "r²SCAN+rVV10": -7.3, "PBEsol": -6.94, "HSE06": -6.42, "DD-PBE0": -6.42}}, "references'_moments_μB": {"an_atom_of_its_crystal": {"r²SCAN": 0.0, "r²SCAN+rVV10": 0.1, "PBEsol": 0.0}}, "mean_charge_levels_over_the_valence_edge_eV": {"r²SCAN": {"+2/0": 1.79}, "r²SCAN+rVV10": {"+2/0": 1.77}, "PBEsol": {"+2/0": 1.7}, "HSE06": {"+2/0": 2.37}, "DD-PBE0": {"+2/0": 2.61}}, "methods_agree_on": {"the_stablest_charge": true, "the_sign_from_its_crystal": true, "the_sign_from_the_free_atom": true}, "by_charge": {"0": {"mean_from_its_crystal_eV": {"r²SCAN": -4.28, "r²SCAN+rVV10": -4.66, "PBEsol": -4.17}, "mean_from_the_free_atom_eV": {"r²SCAN": -6.29, "r²SCAN+rVV10": -6.85, "PBEsol": -6.29, "HSE06": -5.6, "DD-PBE0": -5.62}, "r²SCAN_lowest_sites": {"cell 1": {"from_its_crystal_eV": -4.09, "film's_bonds_changed": {"broken": {"Te–O": 4}, "made": {"Te–O": 3, "Te–Te": 1}}, "neighbours_Å": "O 2.56, O 2.64, O 2.69, O 2.77, O 2.83, O 2.95, O 2.98, O 3.09", "guest's_Bader_charge_e": 1.63, "cell's_moment_μB": 0, "atoms_within_3.6_Å_of_the_guest_xyz": "O -0.12 2.18 -1.33; O -2.53 -0.30 -0.69; O 0.13 -0.23 2.68; O 2.23 -0.10 -1.63; O 0.25 -2.59 1.11; O 2.41 -1.03 1.35; O 0.17 -1.72 -2.42; O -2.30 -1.21 1.67; Te 1.15 -1.84 2.57; Te -2.48 -2.33 0.06; O -1.85 2.93 0.44; O -1.17 0.27 -3.31"}, "cell 2": {"from_its_crystal_eV": -4.47, "film's_bonds_changed": {"broken": {"Te–O": 3}}, "neighbours_Å": "O 2.50, O 2.58, O 2.66, O 2.71, O 2.73, O 2.84, O 3.17, O 3.24", "guest's_Bader_charge_e": 1.66, "cell's_moment_μB": 0, "atoms_within_3.6_Å_of_the_guest_xyz": "O -0.77 1.75 1.61; O -2.30 -0.66 0.95; O -0.66 2.08 -1.52; O 2.08 0.32 1.71; O 1.69 -1.11 -1.84; O 1.25 -2.20 1.28; O -0.19 -0.95 3.02; O -0.63 -3.10 -0.67; O 1.53 3.06 -0.64; Te 1.74 -0.93 3.00"}}}, "+2": {"mean_from_its_crystal_eV": {"r²SCAN": -4.73, "r²SCAN+rVV10": -5.1, "PBEsol": -4.83}, "mean_from_the_free_atom_eV": {"r²SCAN": -6.75, "r²SCAN+rVV10": -7.3, "PBEsol": -6.94, "HSE06": -6.42, "DD-PBE0": -6.42}, "r²SCAN_lowest_sites": {"cell 1": {"from_its_crystal_eV": -4.42, "charge_correction_in_that_eV": 0.41, "film's_bonds_changed": {"broken": {"Te–O": 2}}, "neighbours_Å": "O 2.50, O 2.64, O 2.71, O 2.83, O 2.85, O 2.87, O 2.90, O 2.95, O 3.27, Te 3.67", "guest's_Bader_charge_e": 1.64, "cell's_moment_μB": 0, "atoms_within_3.6_Å_of_the_guest_xyz": "O 1.67 -0.16 1.86; O 1.55 2.09 0.47; O -2.35 -1.03 0.88; O 2.29 0.45 -1.61; O -2.17 0.07 -1.85; O -1.24 0.83 2.45; O 0.23 -2.43 1.56; O 1.83 -2.08 -1.01; Te -1.18 -1.44 -2.61; O 0.76 2.43 -2.06"}, "cell 2": {"from_its_crystal_eV": -5.05, "charge_correction_in_that_eV": 0.44, "film's_bonds_changed": {"broken": {"Te–O": 2}, "made": {"Te–O": 1}}, "neighbours_Å": "O 2.72, O 2.73, O 2.74, O 2.84, O 2.91, O 2.92, O 2.92, O 3.02, O 3.25, O 3.26, Te 3.88", "guest's_Bader_charge_e": 1.66, "cell's_moment_μB": 0, "atoms_within_3.6_Å_of_the_guest_xyz": "O 2.18 1.62 -0.01; O 0.82 0.30 -2.58; O 0.68 -2.57 0.68; O -1.06 1.88 -1.85; O 0.37 -2.06 -2.03; O 2.68 -1.15 -0.11; O -1.52 2.37 0.78; O 1.63 -0.74 2.43; O -1.35 -1.79 2.36; O -2.66 0.32 1.85; Te 2.37 -2.19 1.48"}}}}, "charges_with_no_value": {"+1": "In r²SCAN much of the spin lies in the film, away from the guest, in most or all of the cells."}, "run_times": ["the guest's starting places, by geometry alone, 2 runs: 5 to 6 s each on 4 vCPUs (AMD EPYC 9755).", "relaxations with a learned potential, and not DFT, 12 runs (103 atoms): 4 to 27 s each on one shared H100.", "relaxations at each charge, in r²SCAN at the searches' cutoff, in our DFT code, 2 runs (103 atoms): 56 to 57 s each on one H100.", "relaxations at each charge, in r²SCAN at the searches' cutoff, in our DFT code, 5 runs (103 atoms): 72 to 414 s each on 4 vCPUs (AMD EPYC 9755).", "relaxations of the film with the guest taken out, in r²SCAN at the searches' cutoff, in our DFT code, 4 runs (102 atoms): 296 to 729 s each on 4 vCPUs (AMD EPYC 9755).", "single points in r²SCAN, with the search for lower states, in our DFT code, 3 runs (102 atoms): 109 to 194 s each on 8 vCPUs (AMD EPYC 9755).", "single points in r²SCAN, then r²SCAN+rVV10, then PBEsol, with the search for lower states, in our DFT code, 6 runs (102 to 103 atoms): 82 to 149 s each on 8 vCPUs (AMD EPYC, AMD EPYC 9755).", "single points in HSE06, then DD-PBE0, with the search for lower states, in our DFT code, 2 runs (102 atoms): 13 to 18 s each on one H200.", "single points in HSE06, then DD-PBE0, with the search for lower states, in our DFT code (103 atoms): 609 s on 16 vCPUs (AMD EPYC 9755).", "single points in HSE06, then DD-PBE0, with the search for lower states, in our DFT code, 3 runs (103 atoms): 15 to 30 s each on one H100.", "the free atom in r²SCAN, in our DFT code (1 atoms): 441 s on 8 vCPUs (AMD EPYC).", "the free atom in r²SCAN+rVV10, in our DFT code (1 atoms): 303 s on 8 vCPUs (AMD EPYC).", "the free atom in PBEsol, in our DFT code (1 atoms): 15 s on 8 vCPUs (AMD EPYC).", "the free atom in HSE06, in our DFT code (1 atoms): 33 s on 8 vCPUs (AMD EPYC).", "the free atom in DD-PBE0, in our DFT code (1 atoms): 49 s on 8 vCPUs (AMD EPYC 9755).", "the guest's own crystal, relaxed in r²SCAN, in our DFT code (1 atoms): 53 s on 8 vCPUs (AMD EPYC).", "the guest's own crystal, relaxed in r²SCAN+rVV10, in our DFT code (1 atoms): 241 s on 8 vCPUs (AMD EPYC).", "the guest's own crystal, relaxed in PBEsol, in our DFT code (1 atoms): 17 s on 8 vCPUs (AMD EPYC)."]}